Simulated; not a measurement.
{"formula": "EuMo6S8", "space_group": "P-1", "property": "Bader charges", "method": {"name": "r²SCAN, with Bader's analysis of the density", "program": "our DFT code", "known_error": "In our tests on over 100 crystals, our DFT code's and VASP's mean charges of an element differed by 0.01 e in the median, and by about 0.3 e at most, in perchlorates, where our DFT code's match a calculation with all the electrons."}, "notes": ["Sites are numbered by element in the order of the structure's list, and are given only where an element's atoms differ by 0.05 e or more.", "A Bader charge is not an oxidation state: in a salt it's usually smaller, and in an alloy it also counts how the atoms share the space.", "Our own script averages the atoms' charges, and gives any maximum of the density on a bond between two like atoms of a non-metal or metalloid to those atoms.", "Electrons between the atoms, as in an electride, count as an atom's unless the density has a maximum there.", "The remaining notes are on the crystal's structure and ground state.", "The crystal's structure is within 0.1 Å of space group R-3.", "r²SCAN puts Eu's filled 4f levels too high, which narrows the gap of a compound of divalent Eu or closes it, and its volume can be 5% too small.", "r²SCAN can choose the wrong magnetic order in a metal."], "caution": "The crystal's structure or ground state is in some doubt; see the notes after the results.", "structure": {"cell": {"a": 6.532, "b": 6.577, "c": 6.586, "alpha": 89.37, "beta": 89.4, "gamma": 88.88}, "sites": [["Eu", "1a", 0, 0, 0], ["Mo", "2i", 0.233, 0.561, 0.42], ["Mo", "2i", 0.4189, 0.23, 0.5615], ["Mo", "2i", 0.4376, 0.5815, 0.7697], ["S", "2i", 0.1262, 0.3791, 0.7446], ["S", "2i", 0.2463, 0.2412, 0.2441], ["S", "2i", 0.2561, 0.8751, 0.6224], ["S", "2i", 0.3788, 0.7423, 0.1262]], "relaxed_in": "r²SCAN", "starting_structure": "a measured one from the Crystallography Open Database"}, "values": {"mean_charges_e": {"Eu": 1.68, "Mo": 1.01, "S": -0.97}, "charges_of_unlike_sites_e": {"S1": -0.99, "S2": -0.9, "S3": -0.99, "S4": -0.99}, "mean_basin_volumes_Å3": {"Eu": 19.5, "Mo": 13.3, "S": 23.0}}, "ground_state": {"method": "r²SCAN", "program": "our DFT code", "energy_above_hull_meV_per_atom": 0, "magnetic_order": "ferromagnetic", "kind_of_order_is_decided_in_this_method": false}, "notes_on_the_results": {"notes": ["The remaining notes are on the crystal's structure and ground state.", "The magnetic order is undecided, since the lowest states are too close to rank with confidence.", "The ground state's Fermi level lies about 0.4 eV below a gap of about 1.1 eV, with 2 holes between them for every 15 atoms."]}, "run_times": {"this_property": ["Our DFT code, r²SCAN single point with Bader charges (15 atoms, 320 k-points, spin-polarised): 2.2 min on 16 vCPUs (AMD EPYC)."]}}